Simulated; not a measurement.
{"material": "amorphous Ga₂O₃ on Ge", "family": "amorphous insulators on silicon, germanium and other cubic channels", "design": {"channel": "Ge", "host": "Ga", "guest": null, "share": 0.3, "nitrogen": 0}, "what": "one periodic stack of amorphous Ga₂O₃ and Ge(001), with two interfaces", "formula": "Ga60Ge88O106", "method": "A stack is periodic, with two abrupt interfaces on Ge(001), and has no native oxide, interlayer, hydrogen or fixed charge. The insulator has just enough extra anions to take the electrons of the faces' cut bonds. The insulator was melted and quenched between the faces by the learned potential PET-MAD, with every mass set to 25 u, under restraints that keep the channel whole, its back bonds free of anions, the anions apart and the film unpolarised. Then r²SCAN relaxed it for up to about eight steps at one k-point, with the channel's inner planes held, and lined up the two sides by the potentials at their atoms. The insulator's edges are medians over 6 cells of the glass alone, which PET-MAD quenched and r²SCAN relaxed. They are from PBE0 with 1/ε∞ of exact exchange, in one snapshot of PET-MAD's zero-point and 300 K vibrations. The channel's edges are HSE06's at r²SCAN's lattice, with the valence edge raised as spin–orbit coupling raises r²SCAN's. The code is our DFT code, but for the channel's lattice and spin–orbit shift and the glass's ε∞, which are VASP's.", "check_against_measurements": {"summary": "This method failed its check, against internal photoemission from one group on 12 channels and photoemission from seven groups on silicon. Between channels, a change in the insulator's conduction edge over the channel's valence edge was 0.68 eV off (root mean square), where 0.5 was allowed and predicting no change gives 0.70. A change of insulator was 0.69 eV off for electrons, against 0.64, and 0.87 for holes, against 0.92. Without silica, both were about twice as far off as predicting no change. Against internal photoemission, the conduction edges of insulators other than silica lay 0.5 eV too low on silicon, on average, and 0.5 eV too high on germanium. Barriers for holes were 0.7 eV too high on average, and Al₂O₃'s and HfO₂'s on silicon 0.9 to 2.3 eV too high. Nine of the alloy channels weren't compared, SiGe among them. The channel's gap, which the barrier for electrons subtracts, is unchecked, as are the density, the permittivity and the bonds.", "properties": {}}, "caveats": ["The potential feels no long-range field, and it sets where the ions near the interface end up, and so the interface's dipole. Melting eight pairs again in r²SCAN moved their mean barriers by up to 0.7 eV, and the standard errors leave that out.", "A stack has a gap if r²SCAN gives it over 0.3 eV at its one k-point. The others are averaged in, and the mean is unsound if they are the majority.", "By our own rule, a cell is partly crystallised if its cations' strongest Bragg peak is over half a perfect crystal's. Glassy ones have 0.15 to 0.4 of it, and some lie between.", "The hybrid's gaps of these glasses can miss those of real films by about 2 eV either way. Silica's is 9.9 eV against a measured 8.9 (Afanas'ev and Stesmans, 2000)."], "this_stack": {"electron_barrier_ev": 0.593, "hole_barrier_ev": 3.475, "r2scan_gap_at_one_k_point_ev": 0.657}, "mean_of_all_stacks": {"electron_barrier_ev": 0.398, "hole_barrier_ev": 3.67, "percent_with_a_gap": 70.0}, "partly_crystallised": false, "strongest_bragg_peak_of_the_cations": 0.307, "mean_atom_of_the_channel_faces": {"bonds_to_insulator_anions": 2.0, "bonds_to_insulator_cations": 0.0, "bonds_along_the_face": 0.0, "share_with_under_four_bonds": 0.0}, "largest_force_left_ev_angstrom": 0.125, "quench_ps": 15.0, "structure_from_learned_potential": {"lattice_angstrom": [[11.361, 0.0, 0.0], [0.0, 11.361, 0.0], [0.0, 0.0, 32.607]], "sites_fractional": [["Ge", 0.0116, 0.0177, 0.4286], ["Ge", 0.2243, 0.2186, 0.4403], ["Ge", 0.9645, 0.4747, 0.4383], ["Ge", 0.2552, 0.7762, 0.4339], ["Ge", 0.481, 0.9641, 0.4503], ["Ge", 0.7561, 0.2598, 0.4329], ["Ge", 0.5108, 0.5037, 0.4336], ["Ge", 0.7248, 0.7014, 0.437], ["Ge", 0.1238, 0.3716, 0.3974], ["Ge", 0.3805, 0.1162, 0.3996], ["Ge", 0.1273, 0.8817, 0.3875], ["Ge", 0.3737, 0.6295, 0.3947], ["Ge", 0.6223, 0.3728, 0.3892], ["Ge", 0.8722, 0.1297, 0.3892], ["Ge", 0.6214, 0.8675, 0.3995], ["Ge", 0.8726, 0.6166, 0.3906], ["Ge", 0.0015, 0.2544, 0.3487], ["Ge", 0.2573, 0.0057, 0.3486], ["Ge", 0.9987, 0.7491, 0.3491], ["Ge", 0.2485, 0.5, 0.3521], ["Ge", 0.4949, 0.2441, 0.3507], ["Ge", 0.7455, 0.9948, 0.3513], ["Ge", 0.4994, 0.7509, 0.3504], ["Ge", 0.7478, 0.4964, 0.3468], ["Ge", 0.125, 0.125, 0.3049], ["Ge", 0.375, 0.375, 0.3049], ["Ge", 0.125, 0.625, 0.3049], ["Ge", 0.375, 0.875, 0.3049], ["Ge", 0.625, 0.125, 0.3049], ["Ge", 0.875, 0.375, 0.3049], ["Ge", 0.625, 0.625, 0.3049], ["Ge", 0.875, 0.875, 0.3049], ["Ge", 0.0, 0.0, 0.2613], ["Ge", 0.25, 0.25, 0.2613], ["Ge", 0.0, 0.5, 0.2613], ["Ge", 0.25, 0.75, 0.2613], ["Ge", 0.5, 0.0, 0.2613], ["Ge", 0.75, 0.25, 0.2613], ["Ge", 0.5, 0.5, 0.2613], ["Ge", 0.75, 0.75, 0.2613], ["Ge", 0.125, 0.375, 0.2178], ["Ge", 0.375, 0.125, 0.2178], ["Ge", 0.125, 0.875, 0.2178], ["Ge", 0.375, 0.625, 0.2178], ["Ge", 0.625, 0.375, 0.2178], ["Ge", 0.875, 0.125, 0.2178], ["Ge", 0.625, 0.875, 0.2178], ["Ge", 0.875, 0.625, 0.2178], ["Ge", 0.0, 0.25, 0.1742], ["Ge", 0.25, 0.0, 0.1742], ["Ge", 0.0, 0.75, 0.1742], ["Ge", 0.25, 0.5, 0.1742], ["Ge", 0.5, 0.25, 0.1742], ["Ge", 0.75, 0.0, 0.1742], ["Ge", 0.5, 0.75, 0.1742], ["Ge", 0.75, 0.5, 0.1742], ["Ge", 0.125, 0.125, 0.1307], ["Ge", 0.375, 0.375, 0.1307], ["Ge", 0.125, 0.625, 0.1307], ["Ge", 0.375, 0.875, 0.1307], ["Ge", 0.625, 0.125, 0.1307], ["Ge", 0.875, 0.375, 0.1307], ["Ge", 0.625, 0.625, 0.1307], ["Ge", 0.875, 0.875, 0.1307], ["Ge", 0.0027, 0.0039, 0.0859], ["Ge", 0.2537, 0.2439, 0.0857], ["Ge", 0.0054, 0.4955, 0.0853], ["Ge", 0.2545, 0.7447, 0.0863], ["Ge", 0.5019, 0.9999, 0.0865], ["Ge", 0.756, 0.2448, 0.0868], ["Ge", 0.5072, 0.5015, 0.0864], ["Ge", 0.7531, 0.7417, 0.0855], ["Ge", 0.1373, 0.373, 0.0419], ["Ge", 0.3803, 0.1213, 0.0406], ["Ge", 0.1326, 0.8767, 0.045], ["Ge", 0.3849, 0.6244, 0.0418], ["Ge", 0.6404, 0.3768, 0.0445], ["Ge", 0.8802, 0.1282, 0.04], ["Ge", 0.6298, 0.876, 0.0448], ["Ge", 0.8749, 0.6088, 0.04], ["Ge", 0.0068, 0.2598, 0.9964], ["Ge", 0.2752, 0.9726, 0.9972], ["Ge", 0.9892, 0.7621, 0.0072], ["Ge", 0.2973, 0.4653, 0.0001], ["Ge", 0.5125, 0.2579, 0.0038], ["Ge", 0.7751, 0.9729, 0.0005], ["Ge", 0.4986, 0.7671, 0.9999], ["Ge", 0.7816, 0.4569, 0.9899], ["O", 0.2495, 0.7858, 0.5525], ["O", 0.264, 0.507, 0.9506], ["O", 0.0751, 0.6034, 0.6271], ["O", 0.6246, 0.6638, 0.6753], ["O", 0.7163, 0.1174, 0.6673], ["O", 0.9395, 0.1881, 0.8076], ["Ga", 0.3699, 0.4328, 0.9154], ["Ga", 0.605, 0.5102, 0.6625], ["Ga", 0.6453, 0.1315, 0.9229], ["Ga", 0.2091, 0.607, 0.749], ["O", 0.6066, 0.4771, 0.6065], ["O", 0.8325, 0.7819, 0.7506], ["O", 0.2279, 0.8638, 0.8122], ["Ga", 0.7221, 0.7887, 0.5783], ["Ga", 0.5696, 0.3412, 0.8007], ["O", 0.0878, 0.2108, 0.8862], ["Ga", 0.6063, 0.095, 0.7901], ["O", 0.4786, 0.9863, 0.6574], ["Ga", 0.0924, 0.1531, 0.8299], ["Ga", 0.5251, 0.6784, 0.9073], ["Ga", 0.5461, 0.5793, 0.568], ["Ga", 0.1259, 0.7285, 0.5221], ["Ga", 0.9251, 0.619, 0.6146], ["O", 0.9951, 0.9543, 0.9316], ["Ga", 0.3777, 0.0963, 0.6339], ["O", 0.1426, 0.7301, 0.4673], ["O", 0.686, 0.2261, 0.8083], ["Ga", 0.9595, 0.8942, 0.5944], ["O", 0.8756, 0.0136, 0.6221], ["O", 0.8975, 0.6222, 0.9061], ["O", 0.9923, 0.9178, 0.6898], ["O", 0.6034, 0.8934, 0.5897], ["O", 0.7362, 0.4733, 0.9381], ["Ga", 0.3377, 0.993, 0.8201], ["O", 0.5117, 0.51, 0.9055], ["Ga", 0.8449, 0.4402, 0.6959], ["Ga", 0.3324, 0.7406, 0.8112], ["O", 0.9968, 0.9071, 0.7855], ["O", 0.2254, 0.0988, 0.6597], ["Ga", 0.1885, 0.2316, 0.6929], ["O", 0.9151, 0.6286, 0.8217], ["O", 0.6908, 0.3825, 0.6783], ["Ga", 0.3136, 0.3582, 0.6154], ["O", 0.2284, 0.0998, 0.7972], ["Ga", 0.8018, 0.5604, 0.5184], ["O", 0.4275, 0.614, 0.8257], ["Ga", 0.2224, 0.9415, 0.5697], ["O", 0.243, 0.9931, 0.9442], ["O", 0.1113, 0.1142, 0.4546], ["O", 0.907, 0.5398, 0.5641], ["O", 0.578, 0.2596, 0.8899], ["O", 0.3585, 0.8679, 0.4607], ["Ga", 0.1338, 0.9673, 0.6655], ["Ga", 0.8169, 0.2281, 0.8437], ["Ga", 0.7139, 0.7121, 0.717], ["O", 0.1119, 0.9063, 0.6135], ["O", 0.0907, 0.1645, 0.9678], ["O", 0.7402, 0.0037, 0.9481], ["O", 0.0594, 0.7198, 0.9621], ["O", 0.6869, 0.6505, 0.5522], ["Ga", 0.3902, 0.3694, 0.5176], ["Ga", 0.3592, 0.832, 0.7139], ["O", 0.7308, 0.4167, 0.5368], ["O", 0.2649, 0.2621, 0.49], ["O", 0.1899, 0.3525, 0.6548], ["O", 0.7163, 0.8878, 0.6941], ["O", 0.4942, 0.9048, 0.7328], ["O", 0.8057, 0.5693, 0.7313], ["O", 0.0596, 0.014, 0.8598], ["O", 0.78, 0.1122, 0.8827], ["O", 0.9612, 0.5334, 0.4896], ["Ga", 0.7666, 0.4234, 0.5962], ["Ga", 0.8405, 0.9902, 0.6804], ["O", 0.0846, 0.7487, 0.8703], ["O", 0.4471, 0.863, 0.8164], ["Ga", 0.3863, 0.9335, 0.9142], ["O", 0.8524, 0.3721, 0.4505], ["O", 0.6203, 0.6985, 0.7716], ["O", 0.3309, 0.7194, 0.7533], ["O", 0.074, 0.1732, 0.7247], ["Ga", 0.9125, 0.6435, 0.7646], ["O", 0.0611, 0.6893, 0.7463], ["O", 0.3283, 0.279, 0.8997], ["Ga", 0.2894, 0.2469, 0.7858], ["O", 0.3981, 0.8787, 0.9796], ["O", 0.4139, 0.2489, 0.6368], ["Ga", 0.9922, 0.7812, 0.9166], ["Ga", 0.8821, 0.8506, 0.5024], ["O", 0.4095, 0.3346, 0.8143], ["Ga", 0.1707, 0.2238, 0.5369], ["O", 0.9173, 0.3758, 0.9676], ["Ga", 0.3495, 0.6077, 0.6609], ["O", 0.8057, 0.3627, 0.8756], ["O", 0.8587, 0.7695, 0.6094], ["O", 0.5051, 0.052, 0.9139], ["O", 0.5578, 0.3543, 0.7451], ["Ga", 0.5643, 0.8473, 0.7797], ["O", 0.6281, 0.5905, 0.4587], ["O", 0.5956, 0.1216, 0.734], ["O", 0.4147, 0.3656, 0.9805], ["O", 0.4685, 0.108, 0.8192], ["O", 0.6315, 0.4612, 0.8312], ["Ga", 0.4319, 0.1662, 0.878], ["O", 0.6883, 0.1364, 0.5632], ["O", 0.426, 0.4122, 0.4633], ["O", 0.8245, 0.5204, 0.6412], ["Ga", 0.6566, 0.2702, 0.5254], ["Ga", 0.5871, 0.6107, 0.8176], ["O", 0.1919, 0.607, 0.8102], ["O", 0.776, 0.9049, 0.5407], ["O", 0.1666, 0.3089, 0.8174], ["O", 0.9124, 0.9451, 0.461], ["Ga", 0.1748, 0.3447, 0.8749], ["O", 0.3171, 0.2595, 0.7293], ["O", 0.0441, 0.4572, 0.8794], ["O", 0.4488, 0.4904, 0.6818], ["O", 0.3076, 0.4752, 0.7611], ["Ga", 0.0695, 0.5949, 0.8494], ["O", 0.5364, 0.981, 0.5], ["Ga", 0.1102, 0.0725, 0.9186], ["O", 0.2198, 0.5827, 0.6933], ["Ga", 0.6438, 0.4106, 0.8909], ["O", 0.6283, 0.2054, 0.9734], ["Ga", 0.1053, 0.4937, 0.666], ["O", 0.1567, 0.0692, 0.5481], ["O", 0.6996, 0.1981, 0.4774], ["O", 0.3139, 0.526, 0.6139], ["O", 0.1605, 0.5781, 0.5409], ["O", 0.8645, 0.8471, 0.9914], ["O", 0.2705, 0.4798, 0.8711], ["O", 0.2075, 0.8958, 0.7113], ["Ga", 0.6344, 0.9961, 0.543], ["Ga", 0.3247, 0.4848, 0.8183], ["Ga", 0.0407, 0.4679, 0.5373], ["O", 0.0033, 0.4423, 0.7039], ["Ga", 0.3086, 0.6245, 0.5669], ["O", 0.3804, 0.7673, 0.6623], ["O", 0.8504, 0.0561, 0.7358], ["O", 0.6506, 0.6845, 0.8642], ["Ga", 0.0816, 0.876, 0.8342], ["Ga", 0.4598, 0.8513, 0.617], ["O", 0.6872, 0.9516, 0.7951], ["Ga", 0.9342, 0.196, 0.7483], ["Ga", 0.8368, 0.9319, 0.7707], ["Ga", 0.066, 0.8507, 0.7366], ["O", 0.8613, 0.8387, 0.8805], ["O", 0.8219, 0.2996, 0.732], ["Ga", 0.9022, 0.4557, 0.9097], ["O", 0.5053, 0.278, 0.537], ["O", 0.8357, 0.2884, 0.6104], ["O", 0.0395, 0.3133, 0.5361], ["O", 0.4194, 0.5327, 0.5367], ["Ga", 0.7728, 0.1461, 0.6126], ["O", 0.3169, 0.0349, 0.874], ["O", 0.4091, 0.7832, 0.8968], ["O", 0.9999, 0.8228, 0.5408], ["O", 0.4523, 0.7019, 0.59], ["Ga", 0.8544, 0.9847, 0.9056], ["Ga", 0.5947, 0.9975, 0.6954], ["O", 0.5785, 0.707, 0.9596], ["Ga", 0.8127, 0.6898, 0.8647], ["O", 0.808, 0.7112, 0.485], ["Ga", 0.4105, 0.3965, 0.7255], ["Ga", 0.6764, 0.2502, 0.7108], ["O", 0.3617, 0.973, 0.5951], ["O", 0.2773, 0.3305, 0.5619]]}, "structure_after_r2scan": {"lattice_angstrom": [[11.361, 0.0, 0.0], [0.0, 11.361, 0.0], [0.0, 0.0, 32.607]], "sites_fractional": [["Ge", 0.0106, 0.0182, 0.4277], ["Ge", 0.2226, 0.2192, 0.4387], ["Ge", 0.9617, 0.4756, 0.437], ["Ge", 0.254, 0.7764, 0.4325], ["Ge", 0.4784, 0.9654, 0.4473], ["Ge", 0.7552, 0.2601, 0.4319], ["Ge", 0.5094, 0.505, 0.4323], ["Ge", 0.7236, 0.7022, 0.4355], ["Ge", 0.1225, 0.3728, 0.3975], ["Ge", 0.3785, 0.1177, 0.3991], ["Ge", 0.1257, 0.8817, 0.3871], ["Ge", 0.3723, 0.6295, 0.3944], ["Ge", 0.6204, 0.3724, 0.3891], ["Ge", 0.8709, 0.1293, 0.3889], ["Ge", 0.6202, 0.8675, 0.3989], ["Ge", 0.872, 0.6177, 0.3901], ["Ge", 0.0007, 0.2545, 0.3484], ["Ge", 0.2565, 0.0054, 0.3479], ["Ge", 0.9984, 0.7491, 0.3482], ["Ge", 0.2479, 0.4995, 0.3512], ["Ge", 0.4944, 0.244, 0.3495], ["Ge", 0.7453, 0.9946, 0.3504], ["Ge", 0.4985, 0.7502, 0.3497], ["Ge", 0.7472, 0.4956, 0.3465], ["Ge", 0.125, 0.125, 0.3049], ["Ge", 0.375, 0.375, 0.3049], ["Ge", 0.125, 0.625, 0.3049], ["Ge", 0.375, 0.875, 0.3049], ["Ge", 0.625, 0.125, 0.3049], ["Ge", 0.875, 0.375, 0.3049], ["Ge", 0.625, 0.625, 0.3049], ["Ge", 0.875, 0.875, 0.3049], ["Ge", 0.0, 0.0, 0.2613], ["Ge", 0.25, 0.25, 0.2613], ["Ge", 0.0, 0.5, 0.2613], ["Ge", 0.25, 0.75, 0.2613], ["Ge", 0.5, 0.0, 0.2613], ["Ge", 0.75, 0.25, 0.2613], ["Ge", 0.5, 0.5, 0.2613], ["Ge", 0.75, 0.75, 0.2613], ["Ge", 0.125, 0.375, 0.2178], ["Ge", 0.375, 0.125, 0.2178], ["Ge", 0.125, 0.875, 0.2178], ["Ge", 0.375, 0.625, 0.2178], ["Ge", 0.625, 0.375, 0.2178], ["Ge", 0.875, 0.125, 0.2178], ["Ge", 0.625, 0.875, 0.2178], ["Ge", 0.875, 0.625, 0.2178], ["Ge", 0.0, 0.25, 0.1742], ["Ge", 0.25, 0.0, 0.1742], ["Ge", 0.0, 0.75, 0.1742], ["Ge", 0.25, 0.5, 0.1742], ["Ge", 0.5, 0.25, 0.1742], ["Ge", 0.75, 0.0, 0.1742], ["Ge", 0.5, 0.75, 0.1742], ["Ge", 0.75, 0.5, 0.1742], ["Ge", 0.125, 0.125, 0.1307], ["Ge", 0.375, 0.375, 0.1307], ["Ge", 0.125, 0.625, 0.1307], ["Ge", 0.375, 0.875, 0.1307], ["Ge", 0.625, 0.125, 0.1307], ["Ge", 0.875, 0.375, 0.1307], ["Ge", 0.625, 0.625, 0.1307], ["Ge", 0.875, 0.875, 0.1307], ["Ge", 0.0012, 0.0055, 0.0861], ["Ge", 0.2521, 0.2451, 0.0861], ["Ge", 0.0032, 0.4971, 0.0858], ["Ge", 0.2521, 0.7468, 0.0866], ["Ge", 0.4997, 0.0012, 0.0868], ["Ge", 0.7542, 0.2461, 0.0871], ["Ge", 0.5051, 0.5043, 0.0868], ["Ge", 0.7515, 0.7428, 0.0857], ["Ge", 0.1334, 0.374, 0.0423], ["Ge", 0.3777, 0.123, 0.0403], ["Ge", 0.1289, 0.8774, 0.0447], ["Ge", 0.382, 0.6271, 0.0416], ["Ge", 0.6357, 0.3776, 0.0453], ["Ge", 0.8768, 0.1293, 0.0398], ["Ge", 0.6266, 0.8764, 0.0449], ["Ge", 0.8723, 0.6106, 0.0399], ["Ge", 0.0016, 0.2625, 0.9973], ["Ge", 0.2708, 0.9753, 0.9978], ["Ge", 0.9852, 0.7639, 0.0072], ["Ge", 0.2913, 0.4692, 0.001], ["Ge", 0.5079, 0.2622, 0.0039], ["Ge", 0.7717, 0.9733, 0.0009], ["Ge", 0.4945, 0.7706, 0.9997], ["Ge", 0.7754, 0.4591, 0.9908], ["O", 0.2416, 0.7897, 0.5524], ["O", 0.2557, 0.5092, 0.9513], ["O", 0.065, 0.6081, 0.6281], ["O", 0.6181, 0.6664, 0.675], ["O", 0.7072, 0.1206, 0.6673], ["O", 0.9312, 0.1931, 0.8079], ["Ga", 0.363, 0.4353, 0.9169], ["Ga", 0.5974, 0.5131, 0.662], ["Ga", 0.638, 0.1349, 0.9235], ["Ga", 0.2009, 0.6107, 0.7495], ["O", 0.5992, 0.4812, 0.6061], ["O", 0.8245, 0.7848, 0.7506], ["O", 0.2196, 0.8689, 0.813], ["Ga", 0.7124, 0.7914, 0.5769], ["Ga", 0.5606, 0.3436, 0.8014], ["O", 0.082, 0.2148, 0.8863], ["Ga", 0.5984, 0.0983, 0.7907], ["O", 0.4718, 0.9905, 0.6568], ["Ga", 0.0844, 0.1585, 0.8304], ["Ga", 0.517, 0.6819, 0.9073], ["Ga", 0.5374, 0.5825, 0.5675], ["Ga", 0.1196, 0.7327, 0.521], ["Ga", 0.9158, 0.6217, 0.6142], ["O", 0.9879, 0.9593, 0.9314], ["Ga", 0.3679, 0.099, 0.6342], ["O", 0.141, 0.733, 0.4666], ["O", 0.6787, 0.2297, 0.8082], ["Ga", 0.9489, 0.8969, 0.5936], ["O", 0.8652, 0.0157, 0.6218], ["O", 0.8897, 0.6259, 0.9063], ["O", 0.9822, 0.921, 0.6898], ["O", 0.5925, 0.8955, 0.5879], ["O", 0.7295, 0.4768, 0.9388], ["Ga", 0.3297, 0.9981, 0.8206], ["O", 0.5043, 0.5135, 0.9058], ["Ga", 0.8361, 0.4431, 0.6958], ["Ga", 0.3241, 0.7459, 0.812], ["O", 0.9883, 0.9091, 0.7856], ["O", 0.216, 0.1022, 0.6601], ["Ga", 0.1782, 0.2361, 0.6925], ["O", 0.9065, 0.6326, 0.8217], ["O", 0.6817, 0.385, 0.6784], ["Ga", 0.3023, 0.3616, 0.6146], ["O", 0.2211, 0.1057, 0.7975], ["Ga", 0.7948, 0.5636, 0.5172], ["O", 0.4194, 0.6189, 0.8257], ["Ga", 0.2121, 0.9446, 0.5694], ["O", 0.2362, 0.997, 0.9448], ["O", 0.1105, 0.1151, 0.4533], ["O", 0.8992, 0.5436, 0.5635], ["O", 0.5707, 0.2627, 0.8897], ["O", 0.3568, 0.8698, 0.4583], ["Ga", 0.1231, 0.9713, 0.6654], ["Ga", 0.8082, 0.2325, 0.8443], ["Ga", 0.7051, 0.7149, 0.7173], ["O", 0.1006, 0.9118, 0.6131], ["O", 0.0851, 0.1706, 0.9672], ["O", 0.7336, 0.0074, 0.9486], ["O", 0.0538, 0.7237, 0.9615], ["O", 0.6779, 0.653, 0.5511], ["Ga", 0.3849, 0.3715, 0.5165], ["Ga", 0.3496, 0.8356, 0.714], ["O", 0.7247, 0.4198, 0.5361], ["O", 0.2622, 0.2632, 0.4889], ["O", 0.1771, 0.3551, 0.6536], ["O", 0.7069, 0.8909, 0.6942], ["O", 0.4851, 0.9079, 0.7327], ["O", 0.7979, 0.5731, 0.7307], ["O", 0.0523, 0.0189, 0.8595], ["O", 0.7723, 0.116, 0.8828], ["O", 0.9546, 0.5352, 0.4887], ["Ga", 0.7586, 0.4262, 0.5952], ["Ga", 0.8306, 0.9937, 0.6804], ["O", 0.075, 0.7533, 0.8705], ["O", 0.4387, 0.8684, 0.8159], ["Ga", 0.3792, 0.9365, 0.9153], ["O", 0.85, 0.3737, 0.4488], ["O", 0.6103, 0.7016, 0.7712], ["O", 0.3202, 0.7249, 0.7538], ["O", 0.0633, 0.1771, 0.7238], ["Ga", 0.9042, 0.646, 0.7647], ["O", 0.0523, 0.6918, 0.7457], ["O", 0.3209, 0.2826, 0.9001], ["Ga", 0.2795, 0.2534, 0.7857], ["O", 0.3938, 0.8826, 0.979], ["O", 0.4024, 0.252, 0.636], ["Ga", 0.9835, 0.7858, 0.9172], ["Ga", 0.8757, 0.8541, 0.5015], ["O", 0.4003, 0.3388, 0.8143], ["Ga", 0.1653, 0.2269, 0.5348], ["O", 0.9106, 0.38, 0.9685], ["Ga", 0.3412, 0.6106, 0.6608], ["O", 0.7981, 0.3677, 0.8756], ["O", 0.8489, 0.7716, 0.6083], ["O", 0.4982, 0.0552, 0.9146], ["O", 0.5487, 0.3572, 0.7456], ["Ga", 0.5557, 0.851, 0.7796], ["O", 0.6286, 0.5903, 0.4571], ["O", 0.5874, 0.1246, 0.7345], ["O", 0.4092, 0.3701, 0.9805], ["O", 0.4614, 0.1119, 0.8198], ["O", 0.6216, 0.4644, 0.8315], ["Ga", 0.4242, 0.1693, 0.8792], ["O", 0.6806, 0.1377, 0.5625], ["O", 0.4239, 0.4154, 0.4629], ["O", 0.817, 0.5208, 0.6407], ["Ga", 0.6522, 0.2722, 0.5243], ["Ga", 0.5789, 0.6141, 0.8178], ["O", 0.1825, 0.61, 0.8107], ["O", 0.7687, 0.9072, 0.5398], ["O", 0.1578, 0.3152, 0.8178], ["O", 0.9094, 0.9485, 0.4605], ["Ga", 0.1673, 0.3499, 0.8757], ["O", 0.3054, 0.2671, 0.729], ["O", 0.0362, 0.4613, 0.88], ["O", 0.4413, 0.4936, 0.6815], ["O", 0.302, 0.4815, 0.7617], ["Ga", 0.0603, 0.5992, 0.8502], ["O", 0.5344, 0.9861, 0.497], ["Ga", 0.1031, 0.0772, 0.9193], ["O", 0.213, 0.5831, 0.6937], ["Ga", 0.636, 0.4137, 0.892], ["O", 0.6239, 0.215, 0.9723], ["Ga", 0.0965, 0.4974, 0.6663], ["O", 0.1502, 0.073, 0.5471], ["O", 0.6986, 0.2003, 0.4769], ["O", 0.3027, 0.5293, 0.6139], ["O", 0.1516, 0.5826, 0.5408], ["O", 0.8598, 0.8475, 0.9902], ["O", 0.2645, 0.4836, 0.872], ["O", 0.1975, 0.8978, 0.7106], ["Ga", 0.6269, 0.9987, 0.5412], ["Ga", 0.3166, 0.4895, 0.8192], ["Ga", 0.0325, 0.4716, 0.5362], ["O", 0.9946, 0.4456, 0.7042], ["Ga", 0.2994, 0.6273, 0.5666], ["O", 0.3721, 0.7703, 0.6626], ["O", 0.8421, 0.0591, 0.736], ["O", 0.6427, 0.6881, 0.8641], ["Ga", 0.073, 0.8804, 0.8346], ["Ga", 0.4511, 0.8545, 0.6167], ["O", 0.679, 0.9547, 0.7947], ["Ga", 0.925, 0.1991, 0.7488], ["Ga", 0.8287, 0.9345, 0.7708], ["Ga", 0.0564, 0.8533, 0.7364], ["O", 0.8525, 0.8427, 0.8809], ["O", 0.8136, 0.3027, 0.7318], ["Ga", 0.8941, 0.4594, 0.9108], ["O", 0.5013, 0.2825, 0.5364], ["O", 0.8258, 0.29, 0.6093], ["O", 0.0344, 0.3171, 0.5338], ["O", 0.4103, 0.5358, 0.5365], ["Ga", 0.7625, 0.1479, 0.6122], ["O", 0.3101, 0.0381, 0.8746], ["O", 0.4019, 0.7873, 0.8961], ["O", 0.9929, 0.8265, 0.5404], ["O", 0.4432, 0.7042, 0.5902], ["Ga", 0.8461, 0.9886, 0.9062], ["Ga", 0.5856, 0.0012, 0.6956], ["O", 0.5738, 0.7136, 0.9585], ["Ga", 0.8047, 0.6937, 0.8652], ["O", 0.8032, 0.7141, 0.4845], ["Ga", 0.4023, 0.402, 0.7258], ["Ga", 0.6673, 0.2544, 0.7116], ["O", 0.35, 0.975, 0.5959], ["O", 0.2705, 0.3337, 0.5609]]}, "definitions": "The barrier for holes is the channel's valence edge less the insulator's, and that for electrons is the insulator's conduction edge less the channel's. By our own rule, the glass's valence edge passes over one filled level for every 20 anions, which in oxides usually puts it 0.2 to 0.7 eV under the highest, and with nitrogen can put it further. Its conduction edge passes over up to as many empty levels that are spread over fewer than ten atoms.", "run_times": ["r²SCAN and HSE06 on the channel's crystal in our DFT code (8 atoms): 44 s on 16 vCPUs (Intel Xeon).", "melt, quench and vibrations of the glass with PET-MAD, 6 runs (125 atoms): 2,142 to 2,286 s each on 4 vCPUs (AMD EPYC).", "r²SCAN relaxation of the glass in our DFT code, 6 runs (125 atoms): 135 to 645 s each on 16 vCPUs (AMD EPYC, Intel Xeon).", "levels of the glass in our DFT code, once with HSE06 and twice with dielectric-dependent PBE0, 6 runs (125 atoms): 434 to 827 s each on 16 vCPUs (AMD EPYC).", "melt and quench of the insulator on the channel with PET-MAD, 10 runs (254 atoms): 618 to 1,882 s each on 16 vCPUs (AMD EPYC, Intel Xeon).", "r²SCAN relaxation of the stack in our DFT code, 10 runs (254 atoms): 312 to 613 s each on 16 vCPUs (AMD EPYC, Intel Xeon)."]}